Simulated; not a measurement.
{"formula": "MnIr6Al5", "space_group": "Cmmm", "property": "electric field gradients and quadrupole couplings", "method": {"name": "r²SCAN", "program": "dft", "known_error": "These runs use the DFT code's usual PAW data, as the ground state did."}, "notes": ["The gradients are for atoms at rest. Vzz is the tensor's principal value of largest size. A coupling is the size of eQVzz/h, for the isotope's tabulated quadrupole moment Q (Stone, IAEA, INDC(NDS)-0833, 2021). A site's number counts its element's sites in the structure's order.", "Spin–orbit coupling is left out, which can move the gradients at and beside Ir. In our tests it moved some heavy elements' by next to nothing, and Bi's in Bi₂Se₃ by over half.", "The gradients are those of the magnetic state, whose order, uneven filling of the orbitals or slight distortion can give a site a gradient or an asymmetry that the structure's symmetry forbids. Where it makes a site's atoms differ, the largest is given. An NQR line leaves out the hyperfine field of that order, which would split it.", "The remaining notes are on the crystal's structure and ground state.", "r²SCAN can give a metal moments that are too large, or that the real one lacks, and can choose the wrong order."], "caution": "Some of these results are doubtful; see the notes after them.", "values": {"sites": {"Mn": {"Vzz_1e21_V_per_m2": -0.42, "asymmetry": 0.65, "isotope": "55Mn", "quadrupole_coupling_size_MHz": 3.35, "highest_NQR_line_MHz": 0.939}, "Ir1": {"Vzz_1e21_V_per_m2": 5.02, "asymmetry": 0.14, "Vzz_axis": "along b", "isotope": "191Ir", "quadrupole_coupling_size_MHz": 99.1, "highest_NQR_line_MHz": 49.7}, "Ir2": {"Vzz_1e21_V_per_m2": -3.45, "asymmetry": 0.55, "Vzz_axis": "along its bonds to Al and Mn", "isotope": "191Ir", "quadrupole_coupling_size_MHz": 68.0, "highest_NQR_line_MHz": 35.7}, "Al1": {"Vzz_1e21_V_per_m2": 0.81, "asymmetry": 0.48, "isotope": "27Al", "quadrupole_coupling_size_MHz": 2.86, "highest_NQR_line_MHz": 0.824}, "Al2": {"Vzz_1e21_V_per_m2": 0.31, "asymmetry": 0.04, "isotope": "27Al", "quadrupole_coupling_size_MHz": 1.08, "highest_NQR_line_MHz": 0.325}, "Al3": {"Vzz_1e21_V_per_m2": 0.25, "asymmetry": 0.87, "isotope": "27Al", "quadrupole_coupling_size_MHz": 0.899, "highest_NQR_line_MHz": 0.243}}}, "structure": {"cell": {"a": 4.243, "b": 12.729, "c": 6.007}, "sites": [["Mn", "2a", 0, 0, 0], ["Ir", "4l", 0, 0.5, 0.2553], ["Ir", "8n", 0, 0.1686, 0.2513], ["Al", "2d", 0, 0, 0.5], ["Al", "4i", 0, 0.3355, 0], ["Al", "4j", 0, 0.3332, 0.5]], "relaxed_in": "r²SCAN", "starting_structure": "a calculated one from the Alexandria database"}, "ground_state": {"method": "r²SCAN", "program": "dft", "energy_above_hull_meV_per_atom": 0, "magnetic_order": "ferromagnetic", "kind_of_order_is_decided_in_this_method": false}, "notes_on_the_results": {"notes": ["By Löwdin's projections in the DFT code, Ir1's d orbitals hold 8.20 electrons, and dxy + dx²−y² − (dxz + dyz)/2 − dz² is +0.02, with z along the axis of Vzz; Ir2's d orbitals hold 8.19 electrons, and dxy + dx²−y² − (dxz + dyz)/2 − dz² is −0.01, with z along the axis of Vzz. These counts move charge from anions to cations, so they compare only between sites with like neighbours, and to about 0.03 electron. A positive imbalance makes Vzz more positive, but uneven p orbitals, which aren't counted, often outweigh it.", "The gradient at Ir1 and Ir2 is less sure than the known error says.", "At Mn, Al1, Al2 and Al3, a coarser mesh of k-points may change the gradient by up to a quarter, or by 0.04 × 10²¹ V/m² where it is small.", "Where the asymmetry is near 1, Vzz's sign and axis say little.", "The remaining notes are on the crystal's structure and ground state.", "The magnetic order is undecided, since the lowest states are too close to rank with confidence."]}, "run_times": {"this_property": ["r²SCAN single point with electric field gradients (12 atoms, 1,152 k-points, spin-polarised): 44 s on 16 vCPUs (Intel Xeon).", "r²SCAN single point with electric field gradients on a coarser k-mesh as a check (12 atoms, 540 k-points, spin-polarised): 2.3 min on 4 vCPUs (Intel Xeon).", "r²SCAN single point (12 atoms, 576 k-points, spin-polarised): 39 s on 16 vCPUs (AMD EPYC).", "Together these used 31 vCPU-minutes."]}}